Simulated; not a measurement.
{"formula": "Cu2Al2Te3S", "space_group": "C2", "property": "point defect", "of": {"defect": "S vacancy"}, "method": {"name": "HSE06 supercell at one k-point, with the atoms held where r²SCAN+rVV10 left them after a search in PBEsol, and corrected for its size", "program": "VASP 6.6.1, with our DFT code for the band gap and the permittivities, and pydefect 0.10.1 for the correction", "known_error": "Seven anion vacancies' levels were 0.5 eV from measured ones on average."}, "notes": ["Charges from +2 to −4 were calculated, in a supercell of 48 atoms whose images lie 10.9 Å apart. There, at one mean-value k-point, away from Γ, VASP relaxed 20 defect structures with PBEsol, and then, with r²SCAN+rVV10, the best at each charge that the defect held. A relaxation stops, often at its first step in the second functional, once it is predicted to gain under 4 meV more in the first or 8 meV in the second, and that gain is counted. One that runs out of steps may have up to 50 meV left. The size correction (after Kumagai and Oba) uses a static permittivity of 9.6 to 10.1 by axis.", "Only the nearest neighbours are listed, so longer bonds may be left out.", "The remaining notes are on the crystal's structure and ground state.", "r²SCAN+rVV10 puts Cu's and Ag's filled d levels too high, so such a compound's gap is typically 0.6 to 1.1 eV too narrow, and can close."], "values": {"host_band_gap_eV": 2.06, "stable_charges": [0, -1, -2], "transition_levels": [{"charges": "0/-1", "above_valence_band_eV": 1.27, "below_conduction_band_eV": 0.79}, {"charges": "-1/-2", "above_valence_band_eV": 1.63, "below_conduction_band_eV": 0.43}]}, "structure": {"cell": {"a": 12.879, "b": 5.823, "c": 5.836, "beta": 116.21}, "sites": [["Cu", "4c", 0.1137, 0, 0.8369], ["Al", "4c", 0.1178, 0.4522, 0.387], ["Te", "2a", 0, 0.7277, 0], ["Te", "4c", 0.2496, 0.7212, 0.7611], ["S", "2b", 0, 0.229, 0.5]], "relaxed_in": "r²SCAN+rVV10", "starting_structure": "a calculated one from the Open Quantum Materials Database"}, "ground_state": {"method": "r²SCAN+rVV10", "program": "our DFT code", "energy_above_hull_meV_per_atom": 33, "magnetic_order": "none"}, "notes_on_the_results": {"notes": ["VASP then ran HSE06 on three of the defect's structures and on the perfect cell, with the atoms held. Those are the states that were stable in r²SCAN or might become so, and the hybrid hasn't tested any other charge. The valence-band top is the perfect cell's highest level, moved by r²SCAN's step from its k-point to the true top, and the gap of 2.1 eV is HSE06's by our DFT code. These values leave out spin–orbit coupling, which narrows the ground state's gap by 0.07 eV.", "As the Fermi level rises through the gap, the defect's charge goes from 0 to −1, then −2. (0/−1) lies 1.27 eV above the valence-band top and 0.79 eV below the conduction-band bottom. (−1/−2) lies 1.63 eV above the valence-band top and 0.43 eV below the conduction-band bottom. No positive state was found to be stable in the gap.", "Counting from the valence-band top, the study from r²SCAN+rVV10's energies, in the same gap, has (0/−1) at 1.40 eV; (−1/−2) at 1.78 eV.", "At a charge of 0, its 2 nearest Cu (at first 2.29 Å away) move about 0.8 Å inwards, and its 2 nearest Al (at first 2.30 Å away) move about 0.4 Å inwards. At a charge of −1, with one unpaired electron and 67% of the atoms' spin on two Al, two Cu and two Te, its 2 nearest Cu (at first 2.29 Å away) move about 0.9 Å inwards, and its 2 nearest Al (at first 2.30 Å away) move about 0.4 Å inwards. At a charge of −2, one Cu atom nearby moves 1.0 Å towards the site, and then has 1 Cu at 2.38 Å, 2 Al at 2.50 to 2.60 Å and 1 Te at 2.75 Å, while one other Cu atom moves 1.0 Å towards the site."]}, "run_times": {"this_property": ["Our DFT code, r²SCAN single point, 2 runs (8 atoms): 8 s (48 k-points) and 55 s (200 k-points) on 4 vCPUs.", "Our DFT code, r²SCAN single point with band energies, 3 runs (8 atoms): from 7 s (48 k-points, bands at 20 k-points) to 31 s (48 k-points, bands at 106 k-points) on 4 vCPUs, summing to 51 s.", "Our DFT code, HSE06 single point with band energies (8 atoms, 75 k-points, bands at 3 k-points): 91 s on 16 vCPUs (AMD EPYC).", "Our DFT code, r²SCAN DFPT Γ-point phonons, permittivity and Born charges with their ground state (8 atoms, 128 k-points, further k-points of its own for the field's response): 1.9 min on 16 vCPUs (AMD EPYC).", "pydefect, finite-size charge corrections, 25 runs: 2 to 3 s each on 4 vCPUs (AMD EPYC), summing to 64 s.", "Its runs, timed or not, include those on the perfect crystal, and the semilocal search for the defect's structures."]}}